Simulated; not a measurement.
{"kind": "a ferroelectric domain wall in a random alloy", "material": "Zn₀.₉₁₇Cd₀.₀₈₃O", "phase": "wurtzite (P6₃mc), whose non-polar parent has flat hexagonal layers. That phase is assumed, and needn't be the stable one, nor switch in practice", "condition": "on its own relaxed lattice", "wall": "180° wall on (10-10), the zigzag inversion boundary IDB*", "method": "Plane-wave PAW DFT at 0 K, with no applied field and no zero-point energy, in the DFT code, whose builds are named with the runs below. The main method is r²SCAN+rVV10, on whose forces the structures were relaxed. The periodic cell has 216 sites and two walls, and is 25 Å long. It holds one random arrangement (number 1), with the guests spread evenly over the planes, and its lattice is the single domain's, relaxed in the host's shape. The wall's energy is the mean of four walls, from two cells in which the domains have changed places, so that the alloy's local preference for either domain cancels. One wall was then put at four places, 2.8 Å apart, which climbing elastic bands join, with the wall held flat, so that all the rows of atoms in one plane reverse together. A wall that moves row by row meets lower barriers. The learned potential PET-MAD proposed starts and steps. It relaxed 6 shaken copies of each single domain, 11 of each place of the wall and several starting paths for each band, and DFT tried the lowest. A copy of a single domain in which a row had reversed wasn't counted, though in a rich alloy one can be lower. The values in r²SCAN, PBEsol, LDA and HSE06 are single points on the main method's structures, stretched as each one's lattice of the pure host is, which tend to agree better than separate relaxations would. In a rich alloy the pure host's stretch leaves the other methods under stress. The DFT code's energies are on a shifted 2×2×1 k-mesh, at a cutoff of 540 eV (510 in HSE06). Its search for lower electronic states was on for each of those points, which were closed shells, without spin.", "numerical_checks": "One arrangement in a small cell is only a sample. Along one series of AlScN the wall's energy strayed from a smooth trend by up to about 20%. Barriers hold only for the cell that is named, since in AlN eight lone defects' effects on one changed by 100% of their mean size, on average, in a cell of twice the area.", "series": ["The 180° wall on (10-10), the zigzag inversion boundary IDB*, in ZnO alloyed with Cd, in arrangement 1, changing the share of its Zn that is replaced", "The 180° wall on (10-10), the zigzag inversion boundary IDB*, in ZnO with about 8% of its Zn replaced, in arrangement 1, changing the guests"], "lab_check": "No measured barrier or binding energy was found, nor any directly measured wall energy, so those are unchecked. The main method met five of six marks on walls' structure and gap, which were set beforehand. At GaN's (10-10) wall one domain's Ga layers lie 7.5 pm along c from the other's N layers, against a measured 8 ± 1 (7% less), and the wall expands by 4.7 pm, against 0 ± 4, which is the miss (1.7% of the planes' spacing; Labat et al., doi:10.1021/acsnano.5b03857). That plane is lower than (11-20), as is seen. The gap there is unchanged within 0.4%, where luminescence suggests a fall of 0.55% (arXiv:1607.04036). That met its mark only barely, so small changes of a gap shouldn't be trusted. In GaN with 31% Sc, the steps between facing columns are 2% larger for the metals, and 15% smaller for N, than those imaged in a film that its authors modelled at that share (arXiv:2312.08645).", "wall_energy_mJ_per_m2": {"r²SCAN+rVV10": 165, "r²SCAN": 149, "PBEsol": 145, "LDA": 168, "HSE06": 130}, "mean_barrier_of_the_three_steps_in_both_directions_mJ_per_m2": {"r²SCAN+rVV10": 246, "r²SCAN": 242, "PBEsol": 238, "LDA": 264, "HSE06": 241}, "agreement": "The methods agree on the sign of the wall's energy, and span 23% of the largest value. The methods agree on the sign of the mean barrier to one step of the wall, and span 10% of the largest value.", "frame": "The wall lies in the xy plane, with the domain A above it and B below, and a step moves it upwards, so that B grows. From the non-polar parent, A's cations are shifted against its anions towards +x, and B's towards −x, and at a 90° wall both towards +z as well. A row is a line of atoms along x.", "steps": [{"band": 1, "cations_in_the_rows_that_reverse": {"Zn": 11, "Cd": 1}, "barrier_upwards_and_downwards_eV": {"r²SCAN+rVV10": [1.473, 1.653], "r²SCAN": [1.461, 1.632], "PBEsol": [1.443, 1.599], "LDA": [1.566, 1.733], "HSE06": [1.482, 1.631]}}, {"band": 2, "cations_in_the_rows_that_reverse": {"Zn": 11, "Cd": 1}, "barrier_upwards_and_downwards_eV": {"r²SCAN+rVV10": [1.564, 1.574], "r²SCAN": [1.541, 1.551], "PBEsol": [1.511, 1.52], "LDA": [1.64, 1.651], "HSE06": [1.54, 1.549]}}, {"band": 3, "cations_in_the_rows_that_reverse": {"Zn": 11, "Cd": 1}, "barrier_upwards_and_downwards_eV": {"r²SCAN+rVV10": [1.607, 1.568], "r²SCAN": [1.586, 1.548], "PBEsol": [1.551, 1.52], "LDA": [1.681, 1.649], "HSE06": [1.59, 1.553]}}], "in_r²SCAN+rVV10": {"lattice_Å": {"a": 3.255, "c": 5.239}, "shift_between_the_domains_as_a_share_of_the_pure_host's": 1.007, "wall's_area_in_the_cell_Å2": 102.3, "pure_host's_wall_energy_mJ_per_m2": 185, "bonds_and_charges": {"about": "An ion's neighbours are the counter-ions within 1.27 times the mean of its three shortest bonds.", "in_a_single_domain": {"Zn": {"ions_by_number_of_neighbours": {"4": 99}, "shortest_mean_longest_bond_Å": [1.94, 1.97, 2.01], "least_and_most_Bader_charge": [1.28, 1.29]}, "O": {"least_and_most_Bader_charge": [-1.29, -1.25]}, "Cd": {"ions_by_number_of_neighbours": {"4": 9}, "shortest_mean_longest_bond_Å": [2.153, 2.166, 2.179], "least_and_most_Bader_charge": [1.21, 1.21]}}, "within_2.9_Å_of_the_walls": {"Zn": {"ions_by_number_of_neighbours": {"4": 44}, "shortest_mean_longest_bond_Å": [1.929, 1.968, 2.077], "least_and_most_Bader_charge": [1.28, 1.3]}, "O": {"least_and_most_Bader_charge": [-1.29, -1.27]}, "Cd": {"ions_by_number_of_neighbours": {"4": 4}, "shortest_mean_longest_bond_Å": [2.137, 2.172, 2.271], "least_and_most_Bader_charge": [1.22, 1.22]}}}}, "gap_on_the_k-mesh,_which_misses_Γ,_in_a_single_domain_and_with_the_walls_eV": {"r²SCAN+rVV10": [1.82, 1.84], "HSE06": [3.02, 3.04]}, "structure_in_r²SCAN+rVV10": {"about": "The atoms within 2.9 Å of the plane where the domains were joined, in Å.", "cell": [[10.477, 0.0, 0.0], [0.0, 9.765, 0.0], [0.081, 1.623, 25.491]], "atoms": ["Zn -0.217 6.455 -1.923", "O 2.964 6.496 -1.938", "Zn -0.223 0.039 -1.917", "O 2.952 -0.012 -1.845", "Zn -0.269 3.273 -1.889", "O 3.008 3.287 -1.898", "Zn 4.954 6.496 -1.841", "O 8.302 6.338 -2.017", "Zn 4.949 0.017 -1.807", "O 8.300 0.159 -2.013", "Zn 4.983 3.258 -1.890", "O 8.237 3.265 -1.958", "Zn 2.323 8.096 -1.026", "O 0.251 8.132 -1.000", "Zn 2.370 1.672 -1.027", "O 0.346 1.649 -0.996", "Zn 2.410 4.886 -0.967", "O 0.382 4.869 -0.969", "Cd 7.748 8.131 -0.991", "O 5.478 8.130 -0.907", "Zn 7.616 1.674 -1.034", "O 5.589 1.653 -0.950", "Zn 7.584 4.841 -1.028", "O 5.563 4.871 -0.945", "Zn 0.319 8.110 0.989", "O 2.319 7.972 0.915", "Zn 0.359 1.661 0.976", "O 2.367 1.787 0.920", "Zn 0.409 4.877 1.001", "O 2.428 4.879 0.993", "Zn 5.671 8.116 1.054", "O 7.684 8.130 1.175", "Zn 5.704 1.666 1.009", "O 7.735 1.652 0.931", "Zn 5.638 4.882 1.017", "O 7.664 4.866 0.934", "Cd 3.023 9.754 1.871", "O -0.170 9.776 1.918", "Zn 3.066 3.290 1.914", "O -0.218 3.270 1.921", "Zn 3.040 6.474 1.908", "O -0.218 6.483 1.934", "Zn 8.302 9.826 1.909", "O 5.196 9.792 1.915", "Zn 8.283 3.274 1.878", "O 5.045 3.256 1.928", "Zn 8.283 6.430 1.910", "O 5.012 6.498 1.919"]}, "run_times": ["r²SCAN+rVV10 relaxation of the unit cell, with starts or steps proposed by the learned potential PET-MAD, and its Berry phases (4 atoms): 22 s on 8 vCPUs (AMD EPYC).", "r²SCAN+rVV10 relaxations and elastic bands of a clean wall in the DFT code, with starts or steps proposed by the learned potential PET-MAD (36 atoms): 310 s on 8 vCPUs (AMD EPYC).", "r²SCAN+rVV10 single points, with a search for lower electronic states (36 atoms): 49 s on 8 vCPUs (AMD EPYC).", "r²SCAN+rVV10 relaxations of the alloy's two single domains, in the DFT code, with starts or steps proposed by the learned potential PET-MAD (216 atoms): 429 s on 16 vCPUs (Intel Xeon).", "r²SCAN+rVV10 relaxations of the alloy with the wall at one place, in the DFT code, with starts or steps proposed by the learned potential PET-MAD, 5 runs (216 atoms): 180 to 357 s each on 16 vCPUs (AMD EPYC, AMD EPYC 9755, Intel Xeon).", "r²SCAN+rVV10 elastic bands of one step of the wall, in the DFT code, with starts or steps proposed by the learned potential PET-MAD, 3 runs (216 atoms): 1,256 to 1,886 s each on 16 vCPUs (AMD EPYC).", "r²SCAN+rVV10 single points, with a search for lower electronic states (216 atoms): 656 s on 16 vCPUs (AMD EPYC).", "r²SCAN relaxation of the unit cell, with starts or steps proposed by the learned potential PET-MAD, and its Berry phases (4 atoms): 23 s on 8 vCPUs (AMD EPYC).", "r²SCAN single points, with a search for lower electronic states (216 atoms): 1,654 s on 16 vCPUs (Intel Xeon).", "PBEsol relaxation of the unit cell, with starts or steps proposed by the learned potential PET-MAD, and its Berry phases (4 atoms): 19 s on 8 vCPUs (AMD EPYC).", "PBEsol single points, with a search for lower electronic states (216 atoms): 434 s on 16 vCPUs (AMD EPYC).", "LDA relaxation of the unit cell, with starts or steps proposed by the learned potential PET-MAD, and its Berry phases (4 atoms): 22 s on 8 vCPUs (AMD EPYC).", "LDA single points, with a search for lower electronic states (216 atoms): 466 s on 16 vCPUs (Intel Xeon).", "HSE06 relaxation of the unit cell, with starts or steps proposed by the learned potential PET-MAD (4 atoms): 25 s on 8 vCPUs (AMD EPYC).", "HSE06 single points, with a search for lower electronic states (216 atoms): 256 s on one H100."]}